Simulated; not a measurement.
{"formula": "MgZn4O5", "space_group": "P3m1", "property": "effective masses", "method": {"name": "r²SCAN without spin–orbit coupling or phonons, as the bare bands' conductivity masses, averaged over each edge's carriers at 300 K", "program": "The DFT code and BoltzTraP2 26.3.1"}, "notes": ["A carrier's mass is the harmonic mean over directions.", "The distance to the next band is the least at one k-point, among the states within 0.1 eV of the edge.", "Values are capped at 50 mₑ. A heavier mass is only rough, and the interpolation's noise can make it far too light.", "The remaining notes are on the crystal's structure and ground state.", "The gap of an oxide of Zn, Cd, In or tetravalent Sn in r²SCAN is often half the real one."], "caution": "Some of these results are doubtful; see the notes after them.", "values": {"electron_mass_mₑ": 0.29, "electron_masses_by_direction_mₑ": {"in the ab plane": 0.24, "along c": 0.51}, "electron_density_of_states_mass_mₑ": 0.28, "effective_density_of_conduction_states_at_300_K_per_cm3": 3.7e+18, "conduction_bottom_at": "Γ", "distance_to_the_next_conduction_band_eV": 0.38, "hole_mass_mₑ": 2.2, "hole_masses_by_direction_mₑ": {"in the ab plane": 1.5, "along c": "over 50"}, "hole_density_of_states_mass_mₑ": 2.8, "effective_density_of_valence_states_at_300_K_per_cm3": 1.2e+20, "valence_top_at": "Γ", "distance_to_the_next_valence_band_eV": 0.0}, "structure": {"cell": {"a": 3.246, "c": 25.893}, "sites": [["Mg", "1a", 0, 0, 0], ["Mg", "1a", 0, 0, 0.1992], ["Zn", "1a", 0, 0, 0.3981], ["Zn", "1a", 0, 0, 0.5985], ["Zn", "1a", 0, 0, 0.7991], ["Zn", "1b", "1/3", "2/3", 0.0984], ["Zn", "1b", "1/3", "2/3", 0.2977], ["Zn", "1b", "1/3", "2/3", 0.4983], ["Zn", "1b", "1/3", "2/3", 0.6988], ["Zn", "1b", "1/3", "2/3", 0.8992], ["O", "1a", 0, 0, 0.1228], ["O", "1a", 0, 0, 0.3215], ["O", "1a", 0, 0, 0.5219], ["O", "1a", 0, 0, 0.7225], ["O", "1a", 0, 0, 0.9236], ["O", "1b", "1/3", "2/3", 0.0221], ["O", "1b", "1/3", "2/3", 0.2214], ["O", "1b", "1/3", "2/3", 0.4217], ["O", "1b", "1/3", "2/3", 0.6222], ["O", "1b", "1/3", "2/3", 0.8227]], "relaxed_in": "r²SCAN", "starting_structure": "a calculated one from the Materials Project"}, "ground_state": {"method": "r²SCAN", "program": "dft", "energy_above_hull_meV_per_atom": 22, "magnetic_order": "none"}, "notes_on_the_results": {"notes": ["Holes, whose edge lies at Γ: 1.46 mₑ in the ab plane and 640 along c, with a harmonic mean of 2.18. Their density-of-states mass, with all bands and valleys, is 2.81 mₑ. Two bands meet at the edge.", "The gap of these bands, 1.46 eV, is well under HSE06's with spin–orbit coupling, 2.71, so a light band's mass is probably too light."], "on_the_method": {"known_error": "These bands' gap is far from HSE06's, which our tests don't cover, and a light band's mass can then be off by a factor of two or more."}}, "run_times": {"this_property": ["r²SCAN single point with band energies, 3 runs (20 atoms, 49 k-points): from 8 s (bands at 42 k-points) to 34 s (bands at 320 k-points) on 16 vCPUs (AMD EPYC), summing to 73 s.", "r²SCAN single point with band energies, 3 runs (20 atoms, 49 k-points): from 8 s (bands at 1 k-point) to 20 s (bands at 38 k-points) on 4 vCPUs (AMD EPYC), summing to 47 s.", "BoltzTraP2, band interpolation and Boltzmann transport (20 atoms, 13 bands, 95 irreducible k-points): 7 s on 4 vCPUs (AMD EPYC).", "Together these used 23 vCPU-minutes."]}}